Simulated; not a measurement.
{"formula": "BaCu2Zn3", "space_group": "P6/mmm", "property": "electric field gradients and quadrupole couplings", "method": {"name": "r²SCAN", "program": "dft", "known_error": "In our tests on 74 crystals, 83 quadrupole couplings of various elements lay typically 10% from the measured ones, and within 25% four times in five, though small ones can be far off."}, "notes": ["The gradients are for atoms at rest. Vzz is the tensor's principal value of largest size. A coupling is the size of eQVzz/h, for the isotope's tabulated quadrupole moment Q (Stone, IAEA, INDC(NDS)-0833, 2021)."], "caution": "Some of these results are doubtful; see the notes after them.", "values": {"sites": {"Ba": {"Vzz_1e21_V_per_m2": 12.1, "asymmetry": 0.0, "isotope": "137Ba", "quadrupole_coupling_size_MHz": 69.1, "highest_NQR_line_MHz": 34.6}, "Cu": {"Vzz_1e21_V_per_m2": -1.12, "asymmetry": 0.0, "Vzz_axis": "along c", "isotope": "63Cu", "quadrupole_coupling_size_MHz": 5.97, "highest_NQR_line_MHz": 2.99}, "Zn": {"Vzz_1e21_V_per_m2": 4.22, "asymmetry": 0.63, "isotope": "67Zn", "quadrupole_coupling_size_MHz": 12.5, "highest_NQR_line_MHz": 3.5}}}, "structure": {"cell": {"a": 5.619, "c": 4.057}, "sites": [["Ba", "1a", 0, 0, 0], ["Cu", "2c", "1/3", "2/3", 0], ["Zn", "3g", 0.5, 0, 0.5]], "relaxed_in": "r²SCAN", "starting_structure": "a calculated one from the Alexandria database"}, "ground_state": {"method": "r²SCAN", "program": "dft", "energy_above_hull_meV_per_atom": 86, "magnetic_order": "none"}, "notes_on_the_results": {"notes": ["By Löwdin's projections, Cu's d orbitals hold 9.81 electrons, and dxy + dx²−y² − (dxz + dyz)/2 − dz² is +0.02, with z along the axis of Vzz. These counts move charge from anions to cations, so they compare only between sites with like neighbours, and to about 0.03 electron. A positive imbalance makes Vzz more positive, but uneven p orbitals, which aren't counted, often outweigh it.", "At Ba and Zn, a coarser mesh of k-points may change the gradient by up to a quarter, or by 0.04 × 10²¹ V/m² where it is small.", "The remaining notes are on the crystal's structure and ground state.", "The crystal lies 86 meV per atom above another structure of this formula, one from Alexandria in space group Cmcm."]}, "run_times": {"this_property": ["r²SCAN single point with electric field gradients (6 atoms, 4,500 k-points): 17 s on 16 vCPUs (Intel Xeon).", "r²SCAN single point with electric field gradients (6 atoms, 2,304 k-points): 33 s on 4 vCPUs (Intel Xeon).", "r²SCAN single point (6 atoms, 1,053 k-points): 27 s on 4 vCPUs (Intel Xeon).", "Together these used 8.5 vCPU-minutes."]}}